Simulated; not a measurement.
{"formula": "FrSb(PO4)2", "space_group": "P-3", "property": "refractive index and optical absorption", "method": {"name": "r²SCAN by independent particles, moved to HSE06's gap, without excitons, local fields, phonons or spin–orbit coupling", "program": "dft", "known_error": "In our tests on 54 crystals with direct gaps over 1.2 eV, it missed the refractive index measured below the gap by 3% on average, while Abbe numbers were about a quarter too high, and absorption near the edge was often only half the measured."}, "notes": ["If p, d or f levels of Sb form a band edge, spin–orbit coupling mixes them, which can brighten a weak or forbidden transition, though not one that parity forbids, and can shrink the spread between polarisations.", "Coordinates of k are in the reciprocal axes of the conventional cell.", "The remaining notes are on the crystal's structure and ground state.", "Nearly all the compounds of Fr from which the hull is built are copies of like elements' compounds, so a missing competing phase is likelier than usual.", "The gap in r²SCAN is typically 20 to 30% too narrow, by our tests."], "caution": "Some of these results are doubtful; see the notes after them.", "values": {"refractive_index_at_long_wavelengths": 1.63, "electronic_permittivity": 2.66, "refractive_index_at_589_nm": 1.65, "refractive_index_at_589_nm_by_polarisation": {"across c": 1.63, "along c": 1.68}, "birefringence_at_long_wavelengths": 0.042, "birefringence_at_589_nm": 0.047, "abbe_number": 55, "onset_of_direct_absorption_at_1_per_μm_eV": 5.53, "onset_above_band_gap_eV": 0.33, "onset_of_direct_absorption_at_10_per_μm_eV": 5.83, "direct_absorption_at_589_nm_per_μm": 0, "efficiency_of_an_ideal_solar_cell_0.5_μm_thick_by_direct_absorption_percent": 0.0}, "structure": {"cell": {"a": 4.861, "c": 9.475}, "sites": [["Fr", "1a", 0, 0, 0], ["Sb", "1b", 0, 0, 0.5], ["P", "2d", "1/3", "2/3", 0.3168], ["O", "2d", "1/3", "2/3", 0.1607], ["O", "6g", 0.0563, 0.35, 0.3775]], "relaxed_in": "r²SCAN", "starting_structure": "a guess, made by putting other elements into another crystal's structure, with its cell estimated from like compounds, by learned potentials and a fit to DFT's volumes"}, "ground_state": {"method": "r²SCAN", "program": "dft", "energy_above_hull_meV_per_atom": 0, "magnetic_order": "none"}, "notes_on_the_results": {"notes": ["Every transition is moved up by 1.14 eV, which makes the least direct gap 5.35 eV, as in HSE06. The band gap in HSE06 is 5.20 eV, and without phonons nothing is absorbed between the two.", "The transition across r²SCAN's least direct gap, at a point near k = (0, 0, 0.22), is weak: its Kane energy 2|p|²/m is 0.06 eV, as a mean over polarisations (0.09 across c and 0.00 along c). That is summed over the 2 transitions within about 0.03 eV of the lowest. The first transition at that point whose mean Kane energy is 1 eV or more lies 1.46 eV higher.", "Some polarisation reaches 1 per μm at 5.45 eV, and at 5.63 eV all of them do, a spread of 0.18 eV. By axis, it is first reached at 5.63 eV across c and 5.45 eV along c.", "Up to 12 eV, the mean ε₂, smoothed by 0.1 eV, has peaks of 1.9 at 6.0 eV, 1.5 at 7.0 eV, 1.3 at 7.7 eV and 2.0 at 10.2 eV.", "Spin–orbit coupling, which is left out, narrows the least direct gap by 0.07 eV, and may move the onsets by as much.", "The onsets share the error of HSE06's gap. In our tests on crystals other than halides to which it gave 4 to 6 eV, HSE06 missed 14 measured band gaps by 0.4 eV on average, nearly always too narrow, and 28 edges of absorption by as much, either way."]}, "run_times": {"this_property": ["HSE06 single point with band energies (12 atoms, 32 k-points, bands at 1 k-point): 15 s on 16 vCPUs (Intel Xeon).", "r²SCAN single point with independent-particle optics, 2 runs (12 atoms, 96 k-points): 26 s (1 k-point for the optics, 23 empty bands) and 6.3 min (41 empty bands, k·p interpolation between the k-points) on 4 vCPUs (Intel Xeon).", "Together these used 31 vCPU-minutes."]}}